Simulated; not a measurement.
{"formula": "Si2Te3", "space_group": "P-31m", "property": "band gap", "method": {"name": "HSE06, without phonons or spin–orbit coupling, but for the values that name the coupling", "program": "dft", "known_error": "In our tests HSE06 closed several narrow gaps, of up to 0.3 eV, and an optical one of 0.75 eV. A zero can also be false where the real crystal has a lower symmetry."}, "notes": ["The calculation keeps the crystal's symmetry, so it could miss a gap that needs orbitals or charges to order, or atoms to pair."], "values": {"band_gap_eV": 0.0, "band_gap_with_spin_orbit_eV": 0.0}, "measured": ["Measured on Si2Te3 (hexagonal, P-31c): band gap 1.89 eV."], "structure": {"cell": {"a": 6.783, "c": 7.09}, "sites": [["Si", "2c", "1/3", "2/3", 0], ["Si", "2e", 0, 0, 0.1613], ["Te", "6k", 0.3569, 0, 0.2565]], "relaxed_in": "r²SCAN+rVV10", "starting_structure": "a calculated one from the Alexandria database"}, "ground_state": {"method": "r²SCAN+rVV10", "program": "dft", "energy_above_hull_meV_per_atom": 97, "band_gap_eV": 0.0, "band_gap_with_spin_orbit_eV": 0.0, "magnetic_order": "none"}, "notes_on_the_results": {"notes": ["When HSE06 is made self-consistent with spin–orbit coupling, there is still no gap.", "The remaining notes are on the crystal's structure and ground state.", "The crystal lies 97 meV per atom above another structure of this formula, one from our own calculations in space group P1."]}, "run_times": {"this_property": ["HSE06 single point with band energies (10 atoms, 4×4×4 k-mesh, bands at 4 k-points): 60 s on 16 vCPUs (AMD EPYC).", "r²SCAN+SOC single point with band energies (10 atoms, 5×5×5 k-mesh, with a search for the band edges over many further k-points): 13 s on 16 vCPUs (AMD EPYC).", "HSE06+SOC single point with band energies (10 atoms, 4×4×4 k-mesh, bands at 5 k-points): 4.8 min on 32 vCPUs (AMD EPYC).", "r²SCAN single point, 2 runs (10 atoms): 7 s (4×4×4 k-mesh) and 19 s (448 k-points) on 4 vCPUs (AMD EPYC).", "r²SCAN single point with band energies (10 atoms, 192 k-points, bands at 116 k-points): 11 s on 16 vCPUs (AMD EPYC).", "Together these used 3.0 vCPU-hours."]}}